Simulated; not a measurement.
{"formula": "AcAlMoO6", "space_group": "P312", "property": "spin–orbit splittings at the band edges", "method": {"name": "r²SCAN with spin–orbit coupling", "program": "dft", "known_error": "In our tests on 11 semiconductors with no atom heavier than tellurium, r²SCAN's split-off energies were typically 5% under the measured ones (in Carrier and Wei, arXiv:cond-mat/0403409), while its gaps are usually too narrow, and its spin splittings have had only one test against measurement (Sakano et al., arXiv:1205.3005)."}, "notes": ["The bands, and so the gap, were made self-consistent with spin–orbit coupling, with no atom moved.", "The ground state's gap with the coupling is from another run, whose band edges were sought in another way.", "Coordinates of k are in the reciprocal axes of the conventional cell.", "The remaining notes are on the crystal's structure and ground state.", "The gap in r²SCAN is typically 20 to 30% too narrow, by our tests."], "structure": {"cell": {"a": 5.087, "c": 5.333}, "sites": [["Al", "1a", 0, 0, 0], ["Ac", "1d", "1/3", "2/3", 0.5], ["Mo", "1e", "2/3", "1/3", 0], ["O", "6l", 0.3315, 0.0544, 0.798]], "relaxed_in": "r²SCAN", "starting_structure": "a calculated one from the Alexandria database"}, "values": {"r²SCAN_gap_without_the_coupling_eV": 2.51, "r²SCAN_gap_with_the_coupling_eV": 2.43, "valence_top_at": "near k = (0.08, −0.04, 0.01)", "conduction_bottom_at": "Γ", "valence_spin_splitting_meV": 87, "valence_spin_splitting_coefficient_α_eV_Å": 0.43, "conduction_spin_splitting_meV": 0, "conduction_spin_splitting_coefficient_α_eV_Å": "under 0.05"}, "ground_state": {"method": "r²SCAN", "program": "dft", "energy_above_hull_meV_per_atom": 53, "magnetic_order": "none"}, "notes_on_the_results": {"notes": ["Without the coupling, neither edge is a threefold level that lies clear of the other bands, so no split-off energy is given.", "Spins at the valence edge: the band's two branches lie 87 meV apart. The edge lies 0.104 Å⁻¹ from Γ, where time reversal makes them meet, and 21 meV higher than the band there. Near Γ they part by 2αk, with a linear coefficient α of 0.43 eV Å across [0 0 1] and next to nothing along it. The spins point towards the point or away from it, in a radial pattern. Their component along any one axis makes up at most 50% of their squared length, with each direction of k weighted by its splitting squared. Rashba's pattern makes up 0% of the spins' squared length, with the same weights.", "Spins at the conduction edge: the band's two branches lie within 1 meV of each other. Near Γ they have no splitting that is linear in k, or one with a coefficient under 0.05 eV Å. The fit gives about 0.018, which is too small to be resolved here."]}, "run_times": {"this_property": ["r²SCAN+SOC single point with band energies (9 atoms, 81 k-points, with a search for the band edges over many further k-points): 63 s on 16 vCPUs (Intel Xeon)."]}}